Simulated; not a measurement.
{"formula": "GaTaO4", "space_group": "P2/c", "property": "point defect", "of": {"defect": "Mg on Ga's site"}, "method": {"name": "r²SCAN supercell at one k-point, searched from several starting structures in PBEsol, relaxed in VASP, given its energies by single points in our DFT code, corrected for its size, and set against HSE06's band edges, with VASP's changes of energy in a larger supercell of 192 atoms", "program": "VASP 6.6.1 for the supercells' structures, with our DFT code for their energies, our DFT code for the band edges and the permittivity, and pydefect 0.10.1 for the correction", "known_error": "Twenty-four acceptors' levels were 0.26 eV from measured ones on average, and mostly too deep, and localised holes were up to 0.8 eV too deep; formation energies were 0.5 eV off for Schottky and Frenkel pairs, nearly all in halides, and a like calculation of neutral oxygen vacancies was 0.8 eV off; those tests had no larger supercell, with which 21 acceptors' error fell from 0.22 to 0.16 eV. All those tests but the oxygen vacancies' had VASP's energies for the supercells, and not our DFT code's. The cells weren't relaxed again in our DFT code, which would usually change the energies only slightly. A capture's relaxation and emission peak are more sensitive to that."}, "notes": ["Charges from +1 to −1 were calculated, in a supercell of 96 atoms whose images lie 10.7 Å apart. There, at one mean-value k-point, away from Γ, VASP relaxed 19 defect structures with PBEsol, and then, with r²SCAN, the best at each charge that the defect held. A relaxation stops, often at its first step in the second functional, once it is predicted to gain under 4 meV more in the first or 8 meV in the second, and that gain is counted. One that runs out of steps may have up to 50 meV left. The size correction (after Kumagai and Oba) uses a static permittivity of 19 to 26 by axis.", "The remaining notes are on the crystal's structure and ground state.", "In a wide-gap oxide of Ti, V, Nb, Ta, Mo or W, the gap in r²SCAN is typically 0 to 15% below the measured edge of absorption, by our tests."], "caution": "Some of these results are doubtful; see the notes after them.", "values": {"host_band_gap_eV": 5.14, "stable_charges": [1, 0, -1], "transition_levels": [{"charges": "+1/0", "above_valence_band_eV": null, "below_conduction_band_eV": null}, {"charges": "0/-1", "above_valence_band_eV": 0.93, "below_conduction_band_eV": 4.21, "kind": "hole localised at the defect"}], "formation_energy_with_fermi_level_at_valence_band_top_eV": {"+1": null, "0": 1.88, "-1": 2.81}, "formation_energy_with_fermi_level_in_mid_gap_eV": 0.24, "growth_for_these_energies": {"favours_the_defect": "most", "chemical_potentials_from_elements_at_0_K_eV": {"Mg": -5.3, "Ga": -3.57}, "in_equilibrium_with": ["O₂ gas at 1000 K and 1 bar", "solid Ga₂O₃ from the Materials Project", "solid MgTa₂O₆ from the Materials Project"]}, "unpaired_electrons": {"+1": null, "0": 1, "-1": 0}, "capture_of_a_carrier": {"charge_before": 0, "captures": "electron", "zero_phonon_line_eV": 4.22, "relaxation_energy_eV": 1.27, "mean_phonon_energy_meV": 57, "huang_rhys_factor": 22.2, "classical_barrier_to_nonradiative_capture_eV": 1.71, "emission_peak_if_radiative_eV": 2.95, "emission_width_at_300_K_eV": 0.71}}, "structure": {"cell": {"a": 4.595, "b": 5.574, "c": 4.966, "beta": 90.53}, "sites": [["Ga", "2e", 0, 0.1617, 0.25], ["Ta", "2f", 0.5, 0.6797, 0.25], ["O", "4g", 0.229, 0.1139, 0.9206], ["O", "4g", 0.2718, 0.386, 0.4194]], "relaxed_in": "r²SCAN", "starting_structure": "a calculated one from the Materials Cloud three-dimensional crystals database, as copied in the data set Massive Atomic Diversity"}, "ground_state": {"method": "r²SCAN", "program": "our DFT code", "energy_above_hull_meV_per_atom": 0, "magnetic_order": "none"}, "notes_on_the_results": {"notes": ["Aligned by the mean electrostatic potential, HSE06's valence-band top lies 0.75 eV below r²SCAN's, and its conduction-band bottom 0.32 eV above r²SCAN's, whose gap is 4.07 eV with the supercell's settings. These values leave out spin–orbit coupling, which hardly changes the ground state's gap. Unless it is said below, a deep level stays put while those edges move, so its depth changes by that edge's shift.", "The formation energies and levels are from single points in our DFT code with r²SCAN, at the same k-point, on the structures that VASP relaxed: the perfect cell's and the defect's at charges of +1 and −1, and also as the trapped hole distorts it. The elements' energies are our DFT code's too, as the chemical potentials are. The structures, the spins, the orbitals that decide which states count, the changes in the larger supercell and the relaxation that follows a capture are VASP's. So are r²SCAN's own gap and band edges above, and the energy by which the perfect crystal traps a carrier, which therefore compares only roughly with the energies here.", "With r²SCAN, VASP also relaxed the states that are stable or nearly so in a larger supercell, of 192 atoms whose images lie 13.5 Å apart, and corrected them likewise. That changed their energies by +0.06 eV at +1, −0.02 eV at 0 with the hole trapped and +0.01 eV at −1. The results include those changes, while the structures, the relaxation that follows a capture and any other state's energy are the first cell's.", "The level (+1/0) isn't settled, since if the localised hole comes out too deep, it comes out too near the valence band. At the level (0/−1) the hole is localised on a single O (one with 1 Mg and 2 Ta neighbours). Its energy is taken from the orbital that it empties, in the distorted cell with that orbital filled, since r²SCAN would spread it out, and moves with the valence-band top from r²SCAN to HSE06.", "At a charge of −1, it has 6 O at 2.01 to 2.09 Å, where Ga had 6 O at 1.95 to 2.04 Å. At a charge of +1, it has 6 O at 1.93 to 2.12 Å, where Ga had 6 O at 1.95 to 2.04 Å, and two O have formed a bond of 1.50 Å. At a charge of 0 the defect has the localised hole. 72% of its orbital is on one O, with 8% on another O nearby. The first O's 2 bonds to Ta, of 1.93 to 2.07 Å, lengthen by between 0.12 and 0.18 Å, and its bond to Mg, of 2.01 Å, lengthens by 0.03 Å.", "At a charge of 0 the defect can capture an electron from the conduction-band bottom, which frees 4.22 eV. The atoms then move, by 2.9 amu^½ Å in mass-weighted distance, and give 1.27 eV to phonons, so the emission peaks at 2.95 eV. Of that relaxation, 0.32 eV is the correction for the cell's size, mostly for the ions' polarisation beyond it. The motion and its forces are only those within the cell. By the forces that set off that motion, the phonons' mean energy is 57 meV, and so the Huang–Rhys factor is 22. That makes the band 0.63 eV wide at half its height in the cold, and 0.71 eV at 300 K. The two states' parabolas cross 1.7 eV up, which is the classical barrier to capture without light. Any error in HSE06's gap passes into these energies. Stiff modes rule the phonons' mean energy, so the Huang–Rhys factor is a lower bound. The electron is taken from its band's edge, though by this method it first traps itself in this crystal, by 0.27 eV, which would lower the zero-phonon line by as much. In our tests in GaN, this method's emission peaks were 0.15 to 0.9 eV too low.", "By this method a hole also traps itself in the perfect crystal, by 0.68 eV, so no more than the rest of its depth binds it to the defect.", "O₂ is taken as no richer than at 1000 K and 1 bar, and all else is at 0 K. With the Fermi level less than 2.33 eV below the conduction-band bottom its energy is below zero, so it would form until it had pushed the Fermi level back.", "The charge 0 is stable by only 0.14 eV, which is within this method's error, so it may not be stable at all. This Mg has no valence electron left to give once the defect's charge is −1, so at +1 the further holes are on the host's atoms. Only the nearest neighbours are listed, so longer bonds may be left out. In such a compound of Ta, HSE06's gap may be too wide as well as too narrow, and the levels' depths err with it. The edges' error also passes into the formation energies of charged states, and of those with a shallow or localised carrier.", "With two or more holes, this defect may have a lower structure than the search found, since two O atoms can then bond, and not every pair was tried. So the values that this is likeliest to change aren't given, and the others are for the structures that were found."]}, "run_times": {"this_property": ["Our DFT code, r²SCAN single point (12 atoms, 72 k-points): 7 s on 4 vCPUs (Intel Xeon 6975P-C).", "Our DFT code, HSE06 single point with band energies (12 atoms, 48 k-points, bands at 11 k-points): 92 s on 16 vCPUs (AMD EPYC).", "Our DFT code, r²SCAN single point with band energies (12 atoms, 160 k-points, bands at 4 k-points): 10 s on 4 vCPUs (AMD EPYC).", "Our DFT code, r²SCAN DFPT Γ-point phonons, permittivity and Born charges with their ground state (12 atoms, 72 k-points, further k-points of its own for the field's response): 22 s on 16 vCPUs (AMD EPYC).", "pydefect, finite-size charge corrections, 29 runs: 2 to 3 s each on 4 vCPUs, summing to 70 s.", "Our DFT code, r²SCAN single point, 4 runs (96 atoms, 1 k-point): from 35 s (charged cell) to 79 s on 4 vCPUs (Intel Xeon), summing to 3.5 min.", "Our DFT code, r²SCAN single point with band energies (12 atoms, 160 k-points, bands at 18 k-points): 16 s on 4 vCPUs (Intel Xeon).", "Its runs, timed or not, include those on the perfect crystal, and any on an element, but not those behind its hull of competing phases."]}}